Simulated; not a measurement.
{"formula": "CaFe4Al8", "space_group": "I4/mmm", "property": "surface energy and work function", "of": {"face": "(1 1 0)", "termination": "half a plane of CaFe2, with 2 Al at 1.40 Å beneath it as cut"}, "method": {"name": "r²SCAN on a slab", "program": "dft", "known_error": "In our r²SCAN tests on four faces of Fe and Ni, work functions were 0.25 to 1.0 eV too low, and Fe's mean surface energy matched measurement; other magnets' are untested."}, "notes": ["The slab was started in the crystal's magnetic order, and no other was tried at the face.", "The surface stress is rough: in our test on one face of a metal, it went from 0.8 to 1.9 N/m with the mesh and the thickness.", "The moments are sizes, for each element's outermost atoms, however deep those lie. Each is within a sphere whose radius is about 0.4 of its atom's shortest bond, so a change in that bond at the face changes the value by that alone.", "The cut leaves half of one plane on each side, and a face that ends in a whole plane can have very different values.", "The cut breaks 25.7 Fe–Al (2.53 to 2.64 Å), 19.3 Ca–Al (2.97 to 3.20 Å), 12.8 Ca–Fe (3.34 Å) and 6.4 Al–Al (2.80 Å) bonds per nm², for the two new faces together.", "The slab is bare and stoichiometric. A learned potential (PET-OMat) chose its cut and starting positions, from which r²SCAN relaxed it. A reconstruction may have been missed, and no other thickness was tried.", "The remaining notes are on the crystal's structure and ground state.", "r²SCAN can give a metal moments that are too large, or that the real one lacks, and can choose the wrong order."], "structure": {"cell": {"a": 8.757, "c": 5.032}, "sites": [["Ca", "2a", 0, 0, 0], ["Fe", "8f", 0.25, 0.25, 0.25], ["Al", "8i", 0.3392, 0, 0], ["Al", "8j", 0.2735, 0.5, 0]], "relaxed_in": "r²SCAN", "starting_structure": "a calculated one from the Materials Project", "slab": {"atoms": 52, "thickness_A": 12.4, "surface_cell": {"a": 5.03, "b": 12.38, "gamma": 90.0}}}, "values": {"surface_energy_J_per_m2": 1.84, "work_function_eV": 3.27, "tensile_surface_stress_averaged_over_directions_N_per_m": 0.6, "outer_atoms_move_out_from_slab_middle_A": {"Ca": 0.13, "Fe": -0.17}, "moment_within_spheres_of_topmost_atoms_μB": {"Fe": 2.74}, "their_moment_within_spheres_in_the_crystal_μB": {"Fe": 2.13}}, "ground_state": {"method": "r²SCAN", "program": "dft", "energy_above_hull_meV_per_atom": 0, "magnetic_order": "ferromagnetic"}, "notes_on_the_results": {"notes": ["Another cut of this face gives 1.74 J/m², as the mean of its two sides."]}, "run_times": {"this_property": ["The learned potential PET-OMat, first guess at the structure, which DFT may not use (13 atoms): 9 s on 4 vCPUs (AMD EPYC).", "The learned potential PET-OMat, screening and relaxations of candidate slabs, 3 runs (at most 96 atoms): from 82 s (1 face) to 4.7 min (12 faces) on 16 vCPUs (AMD EPYC), summing to 7.9 min.", "r²SCAN relaxation in a fixed cell, 5 runs (spin-polarised, cell with vacuum, 5 steps): from 62 s (26 atoms, 64 k-points) to 6.8 min (78 atoms, 18 k-points) on 16 vCPUs (AMD EPYC), summing to 15 min.", "r²SCAN single point, 10 runs (spin-polarised): from 22 s (13 atoms, 11×11×11 k-mesh) to 10 min (78 atoms, 45 k-points, cell with vacuum) on 16 vCPUs (AMD EPYC), summing to 26 min.", "Together these used 13 vCPU-hours.", "These runs were for 5 cuts of its faces together."]}}